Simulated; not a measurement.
{"formula": "AgZn2GaO4", "space_group": "I-42m", "property": "surface energy and band edges", "of": {"face": "(0 0 1)", "termination": "half a plane of Zn, with 2 O at 0.98 Å beneath it as cut"}, "method": {"name": "r²SCAN on a slab, with HSE06 for the band edges that are marked so", "program": "dft", "known_error": "In our tests on ten faces, ionisation energies were on average 0.4 eV off in HSE06 and 0.8 in r²SCAN, and up to 1.1 and 1.7 too low (MgO), and seven faces' affinities 0.3 and 0.4 eV off on average, and up to 0.9 and 1.2; the surface energy is untested."}, "notes": ["The cut leaves half of one plane on each side, and a face that ends in a whole plane can have very different values.", "The cut breaks 17.1 Zn–O (1.99 Å) bonds per nm², for the two new faces together.", "The slab is bare and stoichiometric. A learned potential (PET-OMat) chose its cut and starting positions, from which r²SCAN relaxed it, with its middle held. A reconstruction may have been missed.", "The remaining notes are on the crystal's structure and ground state.", "r²SCAN puts Cu's and Ag's filled d levels too high, so such a compound's gap is typically 0.8 to 1.5 eV too narrow, and can close."], "structure": {"cell": {"a": 4.84, "c": 8.588}, "sites": [["Ag", "2a", 0, 0, 0], ["Zn", "4d", 0, 0.5, 0.25], ["Ga", "2b", 0, 0, 0.5], ["O", "8i", 0.2091, 0.2091, 0.3637]], "relaxed_in": "r²SCAN", "starting_structure": "a calculated one from the Alexandria database", "slab": {"atoms": 40, "thickness_A": 21.5, "surface_cell": {"a": 4.84, "b": 4.84, "gamma": 90.0}}}, "values": {"surface_energy_J_per_m2": 1.39, "ionisation_energy_eV": 5.44, "electron_affinity_eV": 4.97, "ionisation_energy_hse06_eV": 6.16, "electron_affinity_hse06_eV": 4.51, "gap_at_face_eV": 0.48, "tensile_surface_stress_averaged_over_directions_N_per_m": -1.3, "outer_atoms_move_out_from_slab_middle_A": {"Zn": -0.67}}, "ground_state": {"method": "r²SCAN", "program": "dft", "energy_above_hull_meV_per_atom": 79, "magnetic_order": "none"}, "run_times": {"this_property": ["The learned potential PET-OMat, first guess at the structure, which DFT may not use (8 atoms): 7 s on 4 vCPUs (Intel Xeon).", "The learned potential PET-OMat, screening and relaxations of candidate slabs, 4 runs (at most 128 atoms): from 56 s (1 face) to 9.3 min (12 faces) on 16 vCPUs (AMD EPYC), summing to 13 min.", "r²SCAN relaxation in a fixed cell, 2 runs (cell with vacuum): 74 s (32 atoms, 25 k-points, 7 steps) and 89 s (48 atoms, 15 k-points, 5 steps) on 4 vCPUs.", "r²SCAN single point (48 atoms, 18 k-points, cell with vacuum): 4 s on one H100 GPU.", "r²SCAN single point, 3 runs: from 7 s (8 atoms, 360 k-points) to 30 s (8 atoms, 390 k-points) on 4 vCPUs, summing to 60 s.", "r²SCAN single point (32 atoms, 36 k-points, cell with vacuum): 14 s on 16 vCPUs (Intel Xeon 6975P-C).", "r²SCAN relaxation in a fixed cell, 4 runs (cell with vacuum): from 14 s (24 atoms, 25 k-points, 6 steps) to 76 s (80 atoms, 15 k-points, 6 steps) on 16 vCPUs (AMD EPYC), summing to 2.5 min.", "r²SCAN single point, 7 runs (cell with vacuum): from 16 s (48 atoms, 8 k-points) to 81 s (48 atoms, 80 k-points) on 16 vCPUs (AMD EPYC), summing to 4.8 min.", "r²SCAN single point, 5 runs: from 18 s (8 atoms, 288 k-points) to 2.2 min (8 atoms, 2,000 k-points) on 4 vCPUs (AMD EPYC), summing to 4.1 min.", "r²SCAN single point with band energies, 3 runs (cell with vacuum): from 39 s (40 atoms, 36 k-points, bands at 28 k-points) to 1.8 min (80 atoms, 18 k-points, bands at 18 k-points) on 16 vCPUs (AMD EPYC), summing to 3.4 min.", "r²SCAN single point with band energies (8 atoms, 6×6×6 k-mesh, bands at 1 k-point): 8 s on 4 vCPUs (AMD EPYC).", "HSE06 single point, 4 runs: from 19 s (8 atoms, 6×6×6 k-mesh) to 2.5 min (48 atoms, 8 k-points, cell with vacuum) on 16 vCPUs (AMD EPYC), summing to 4.2 min.", "Together these used 8.1 vCPU-hours and 4 s of an H100.", "These runs were for 4 cuts of its faces together."]}}